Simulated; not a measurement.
{"formula": "Zn2Sn2As3N", "space_group": "C2", "property": "point defect", "of": {"defect": "Sn vacancy"}, "method": {"name": "r²SCAN supercell at one k-point, searched from several starting structures in PBEsol, corrected for its size, and set against HSE06's band edges", "program": "VASP 6.6.1, with our DFT code for the band edges and the permittivity, and pydefect 0.10.1 for the correction", "known_error": "This sort of defect wasn't checked systematically, but donors' levels deeper than 0.1 eV were 0.4 eV from measured ones on average, and anion vacancies' 0.6 eV; formation energies were 0.5 eV off for Schottky and Frenkel pairs, nearly all in halides, and a like calculation of neutral oxygen vacancies was 0.8 eV off; those tests had no host whose gap r²SCAN closes."}, "notes": ["Charges from +2 to −4 were calculated, in a supercell of 48 atoms whose images lie 10.5 Å apart. There, at one mean-value k-point, away from Γ, VASP relaxed 49 defect structures with PBEsol, and then, with r²SCAN, the best at each charge that the defect held. A relaxation stops, often at its first step in the second functional, once it is predicted to gain under 4 meV more in the first or 8 meV in the second, and that gain is counted. One that runs out of steps may have up to 50 meV left. The size correction (after Kumagai and Oba) uses a static permittivity of 16 to 21 by axis, from our DFT code's perturbation theory with r²SCAN. That functional gives this crystal next to no gap, so the permittivity is a rough one, from a coarse k-mesh that avoids the points of high symmetry.", "The values leave out spin–orbit coupling."], "caution": "Some of these results are doubtful; see the notes after them.", "structure": {"cell": {"a": 12.356, "b": 5.621, "c": 5.576, "beta": 116.45}, "sites": [["Zn", "4c", 0.1066, 0, 0.8103], ["Sn", "4c", 0.1169, 0.4271, 0.3949], ["As", "2a", 0, 0.7284, 0], ["As", "4c", 0.2488, 0.7098, 0.7829], ["N", "2b", 0, 0.2142, 0.5]], "relaxed_in": "r²SCAN", "starting_structure": "a calculated one from the Open Quantum Materials Database"}, "values": {"host_band_gap_eV": 0.28, "stable_charges": [2, 0], "further_charges_may_be_stable": true, "transition_levels": [{"charges": "+2/0", "above_valence_band_eV": 0.04, "below_conduction_band_eV": 0.24}], "formation_energy_with_fermi_level_at_valence_band_top_eV": {"+2": 1.39, "0": 1.47}, "formation_energy_with_fermi_level_in_mid_gap_eV": 1.47, "growth_for_these_energies": {"chemical_potentials_from_elements_at_0_K_eV": {"Sn": 0.0}, "in_equilibrium_with": ["the phases into which the crystal would decompose, in its place", "elemental Sn", "solid ZnSnAs₂ from the Materials Project", "solid ZnSnN₂ from the Materials Project", "solid Zn₃As₂ from the Materials Project"]}}, "ground_state": {"method": "r²SCAN", "program": "our DFT code", "energy_above_hull_meV_per_atom": 92, "magnetic_order": "none"}, "notes_on_the_results": {"notes": ["Aligned by the mean electrostatic potential, HSE06's valence-band top lies 0.20 eV below r²SCAN's, and its conduction-band bottom 0.08 eV above r²SCAN's, whose gap is 0.00 eV with the supercell's settings. Since its bands meet or nearly do, r²SCAN's edges needn't be the same states as HSE06's, so whatever rests on them is rough. Unless it is said below, a deep level stays put while those edges move, so its depth changes by that edge's shift.", "The level (+2/0) takes more than one electron at once, and there the charge +1 lies at most 0.04 eV higher (which is what a free hole adds to the charge of 0), so the size of any negative U isn't known.", "At a charge of 0, one As atom nearby moves 2.4 Å, into the empty site, and then has 1 N at 1.98 Å and 2 As at 2.52 to 2.54 Å. At a charge of +2, one As atom nearby moves 2.5 Å, into the empty site, and then has 1 N at 1.93 Å and 2 As at 2.50 Å.", "By these energies the crystal can't form from N₂ at 1000 K and 1 bar (−1.03 eV for N), so, of the growths that its competing phases allow, the one that needs the least of that gas is taken, whether or not it is the best. These energies put the crystal 92 meV per atom above its competing phases of other formulas, so it is taken as level with them, which narrows the chemical potentials' range or fixes them.", "At a charge of −2 or above, the vacancy's holes can bond the anions around it in many ways. So further starting structures brought those anions together, or moved one towards the empty site. The most promising new structures, if any, were also relaxed in r²SCAN, and count where it finds them clearly lower. A still lower one isn't ruled out. That near the valence-band top, and at so high a charge, (+2/0) may not lie in the gap at all, given the error of the correction for the cell's size.", "With the Fermi level at the valence-band top, the formation energy is 3.04 eV at a charge of −1, 3.73 eV at −2, 5.28 eV at −3 and 6.77 eV at −4. By these runs those charges are never stable, and in a larger cell the defect may not keep them.", "No growth is in equilibrium with so unstable a crystal. Its own atoms' chemical potentials are on average 0.09 eV higher than those that are used, and one element's may be many times that, which would shift the formation energies, but not the levels.", "The level (+2/0) lies inside r²SCAN's own valence band, and would leave the gap if it moved with that edge to HSE06's. At a charge of 0 and +2 it has in effect become As on Sn's site beside a vacancy of As. No barrier to that change was calculated, so a plain vacancy may persist, with other levels. Only the nearest neighbours are listed, so longer bonds may be left out.", "The remaining notes are on the crystal's structure and ground state.", "The ground state's bands, in r²SCAN, touch or overlap only slightly, and that functional can close a real gap."]}, "run_times": {"this_property": ["Our DFT code, r²SCAN single point (8 atoms, 48 k-points): 9 s on 4 vCPUs (Intel Xeon Platinum 8488C).", "Our DFT code, HSE06 single point with band energies, 3 runs (8 atoms, 5×5×5 k-mesh): from 2.7 min (bands at 2 k-points) to 3.3 min (bands at 5 k-points) on 16 vCPUs (AMD EPYC), summing to 9.0 min.", "Our DFT code, r²SCAN single point with band energies (8 atoms, 135 k-points, bands at 4 k-points): 19 s on 4 vCPUs (Intel Xeon Platinum 8488C).", "Our DFT code, r²SCAN DFPT permittivity and Born charges with their ground state (8 atoms, 48 k-points): 7.2 min on 4 vCPUs (AMD EPYC).", "Our DFT code, r²SCAN DFPT Γ-point phonons with their ground state (8 atoms, 48 k-points): 38 min on 4 vCPUs (Intel Xeon 6975P-C).", "pydefect, finite-size charge corrections, 41 runs: 2 to 3 s each on 4 vCPUs, summing to 1.7 min.", "Its runs, timed or not, include those on the perfect crystal, and any on an element, but not those behind its hull of competing phases."]}}